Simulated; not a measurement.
{"formula": "MgGa2S4", "space_group": "P-42m", "property": "effective masses", "method": {"name": "r²SCAN without spin–orbit coupling or phonons, as the bare bands' conductivity masses, averaged over each edge's carriers at 300 K", "program": "The DFT code and BoltzTraP2 26.3.1", "known_error": "In our tests against HSE06 with spin–orbit coupling, r²SCAN's mean masses were 8% off for the electrons of 12 semiconductors and 13% off for the holes of nine, which were mostly too light."}, "notes": ["A carrier's mass is the harmonic mean over directions.", "The distance to the next band is the least at one k-point, among the states within 0.1 eV of the edge.", "Spin–orbit coupling splits a degenerate valence top, and can make the holes' density-of-states mass lighter.", "Coordinates of k are in the reciprocal axes of the conventional cell.", "The remaining notes are on the crystal's structure and ground state.", "The gap in r²SCAN is typically 20 to 30% too narrow, by our tests."], "caution": "Some of these results are doubtful; see the notes after them.", "values": {"electron_mass_mₑ": 0.26, "electron_masses_by_direction_mₑ": {"in the ab plane": 0.25, "along c": 0.3}, "electron_density_of_states_mass_mₑ": 0.25, "effective_density_of_conduction_states_at_300_K_per_cm3": 3.2e+18, "conduction_bottom_at": "Γ", "distance_to_the_next_conduction_band_eV": 0.56, "hole_mass_mₑ": 1.4, "hole_masses_by_direction_mₑ": {"in the ab plane": 1.0, "along c": 9.9}, "hole_density_of_states_mass_mₑ": 7.8, "effective_density_of_valence_states_at_300_K_per_cm3": 5.4e+20, "valence_top_at": "A", "distance_to_the_next_valence_band_eV": 0.0}, "structure": {"cell": {"a": 5.199, "c": 5.698}, "sites": [["Mg", "1a", 0, 0, 0], ["Ga", "2f", 0.5, 0, 0.5], ["S", "4n", 0.264, 0.264, 0.2596]], "relaxed_in": "r²SCAN", "starting_structure": "a calculated one from the Alexandria database"}, "ground_state": {"method": "r²SCAN", "program": "dft", "energy_above_hull_meV_per_atom": 23, "magnetic_order": "none"}, "notes_on_the_results": {"notes": ["Two bands meet at the valence top, to within 5 meV.", "HSE06 puts the valence top near k = (0.29, 0.29, 0), so the holes' masses may differ from these.", "The remaining notes are on the crystal's structure and ground state.", "The crystal lies 23 meV per atom above another structure of this formula, one from the Materials Project in space group C2/c."]}, "run_times": {"this_property": ["r²SCAN single point with band energies, 3 runs (7 atoms, 54 k-points): from 6 s (bands at 1 k-point) to 27 s (bands at 218 k-points) on 4 vCPUs (AMD EPYC), summing to 41 s.", "r²SCAN single point with band energies, 4 runs (7 atoms, 54 k-points): from 8 s (bands at 249 k-points) to 17 s (bands at 320 k-points) on 16 vCPUs, summing to 44 s.", "BoltzTraP2, band interpolation and Boltzmann transport (7 atoms, 5 bands, 727 irreducible k-points): 22 s on 4 vCPUs (AMD EPYC).", "Together these used 16 vCPU-minutes."]}}